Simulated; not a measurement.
{"formula": "Mn2Fe3Sn(PO4)6", "space_group": "P1", "property": "magnetic moments under pressure", "method": {"name": "r²SCAN+U (U = 1.7 eV on Mn and 2.5 eV on Fe), from cells of slightly less and more volume with the shape and atoms relaxed, at 0 K", "program": "dft", "known_error": "In our tests of r²SCAN on three strongly magnetic metals, the net moment's fall with pressure was within 12% of the measured one in two of them, but three times too small in YFe₂, and in 29 crystals whose d ln m/d ln V was 1 or more, another meta-GGA found no magnetic order in half, and typically differed by a factor of two in the rest."}, "notes": ["The values leave out spin–orbit coupling.", "The remaining notes are on the crystal's structure and ground state.", "r²SCAN+U can choose the wrong magnetic order, or give one to a crystal that really has none.", "With a U, an order of the d orbitals can distort a crystal far more than it really does."], "caution": "Some of these results are doubtful; see the notes after them.", "values": {"log_moment_slope_with_log_volume": 0.17, "hydrostatic_bulk_modulus_GPa": 128}, "structure": {"cell": {"a": 8.472, "b": 8.48, "c": 8.607, "alpha": 119.28, "beta": 90.91, "gamma": 119.09}, "sites": [["Mn", "1a", 0, 0, 0], ["Mn", "1a", 0.4939, 0.008, 0.5074], ["Fe", "1a", 0.143, 0.7032, 0.8492], ["Fe", "1a", 0.3567, 0.2958, 0.6493], ["Fe", "1a", 0.8553, 0.2967, 0.1513], ["Sn", "1a", 0.6412, 0.7133, 0.3555], ["P", "1a", 0.0439, 0.8, 0.2476], ["P", "1a", 0.2462, 0.5039, 0.4586], ["P", "1a", 0.4462, 0.2045, 0.9578], ["P", "1a", 0.5502, 0.7935, 0.0381], ["P", "1a", 0.7505, 0.4947, 0.5457], ["P", "1a", 0.9613, 0.2042, 0.7541], ["O", "1a", 0.0021, 0.4262, 0.8216], ["O", "1a", 0.0537, 0.8338, 0.0841], ["O", "1a", 0.0892, 0.3247, 0.2634], ["O", "1a", 0.1122, 0.1729, 0.6837], ["O", "1a", 0.1832, 0.6241, 0.6113], ["O", "1a", 0.2386, 0.9728, 0.4058], ["O", "1a", 0.2466, 0.029, 0.9428], ["O", "1a", 0.3188, 0.3964, 0.5061], ["O", "1a", 0.3941, 0.8183, 0.9922], ["O", "1a", 0.4078, 0.6864, 0.4406], ["O", "1a", 0.4338, 0.1694, 0.7642], ["O", "1a", 0.477, 0.4215, 0.1099], ["O", "1a", 0.5133, 0.5741, 0.8912], ["O", "1a", 0.5634, 0.8361, 0.2379], ["O", "1a", 0.588, 0.3177, 0.5623], ["O", "1a", 0.6056, 0.1869, 0.01], ["O", "1a", 0.6841, 0.6144, 0.5067], ["O", "1a", 0.751, 0.97, 0.0557], ["O", "1a", 0.76, 0.0307, 0.5964], ["O", "1a", 0.8128, 0.3796, 0.3886], ["O", "1a", 0.8899, 0.8335, 0.313], ["O", "1a", 0.9096, 0.6749, 0.7393], ["O", "1a", 0.9479, 0.167, 0.9158], ["O", "1a", 0.994, 0.5745, 0.1804]], "relaxed_in": "r²SCAN+U (U = 1.7 eV on Mn and 2.5 eV on Fe)", "starting_structure": "a calculated one from the Materials Project"}, "ground_state": {"method": "r²SCAN+U", "program": "dft", "energy_above_hull_meV_per_atom": 30, "magnetic_order": "ferrimagnetic", "kind_of_order_is_decided_in_this_method": false}, "notes_on_the_results": {"notes": ["With 2% less and more volume (steps of 0.02 in ln V), and the shape and atoms relaxed, in the same magnetic order, the pressure changes by +2.67 and −2.44 GPa, which is a bulk modulus of 128 GPa. Each 1% of volume changes a by 0.43%, b by 0.38% and c by 0.27%, and the angles too.", "The integral of the spin density's size, which is 0.67 μB per atom, changes by −0.32% when squeezed and by +0.36% when stretched, so d ln m/d ln V is 0.17. The net moment doesn't change.", "Its elastic constants didn't settle whether the structure is mechanically stable, and these results are for it with its symmetry kept.", "The remaining notes are on the crystal's structure and ground state.", "The crystal's relaxation began in space group R3 with 36 atoms in the primitive cell, and didn't keep that symmetry.", "The magnetic order is undecided, since the lowest states are too close to rank with confidence.", "The ground state's Fermi level lies about 0.2 eV below a gap of about 2.2 eV, with 1 hole between them for every 36 atoms. A functional without exact exchange, or a high symmetry, can spread out a carrier that the real crystal traps.", "The crystal comes out as a metal with its U, which suits insulators: a U favours moments, and an order of charges or orbitals that would open a gap can be missed."]}, "run_times": {"this_property": ["r²SCAN+U relaxation in a fixed cell, 11 runs (72 atoms, 108 k-points, spin-polarised): from 15 min (7 steps) to 26 min (8 steps) on 16 vCPUs (AMD EPYC), summing to 3.3 h."]}}